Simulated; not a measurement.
{"formula": "Cs2Ni3S4", "space_group": "P6_3/mmc", "property": "electric field gradients and quadrupole couplings", "method": {"name": "r²SCAN+rVV10", "program": "our DFT code", "known_error": "In our tests on 74 crystals, 83 quadrupole couplings of various elements lay typically 10% from the measured ones, and within 25% four times in five, though small ones can be far off."}, "notes": ["The gradients are for atoms at rest. Vzz is the tensor's principal value of largest size. A coupling is the size of eQVzz/h, for the isotope's tabulated quadrupole moment Q (Stone, IAEA, INDC(NDS)-0833, 2021). A site's number counts its element's sites in the structure's order.", "The gradient at Ni is less sure than the known error says. In our repeats of gradients over 0.3 × 10²¹ V/m² that passed our other checks, our DFT code's and VASP's sizes differed by over a quarter at 17 of 48 sites of Ni and 12 of 44 of Ir, against 4% of all others.", "The remaining notes are on the crystal's structure and ground state.", "The gap in r²SCAN+rVV10 is typically 20 to 30% too narrow, by our tests."], "values": {"sites": {"Cs": {"Vzz_1e21_V_per_m2": 1.69, "asymmetry": 0.0, "isotope": "133Cs", "quadrupole_coupling_size_MHz": 0.14, "highest_NQR_line_MHz": 0.03}, "Ni": {"Vzz_1e21_V_per_m2": -11.6, "asymmetry": 0.45, "isotope": "61Ni", "quadrupole_coupling_size_MHz": 45.6, "highest_NQR_line_MHz": 23.5}, "S1": {"Vzz_1e21_V_per_m2": -1.94, "asymmetry": 0.0, "Vzz_axis": "along c", "isotope": "33S", "quadrupole_coupling_size_MHz": 3.26, "highest_NQR_line_MHz": 1.63}, "S2": {"Vzz_1e21_V_per_m2": -1.92, "asymmetry": 0.0, "Vzz_axis": "along c", "isotope": "33S", "quadrupole_coupling_size_MHz": 3.23, "highest_NQR_line_MHz": 1.61}}}, "structure": {"cell": {"a": 5.81, "c": 14.951}, "sites": [["Cs", "4f", "1/3", "2/3", 0.0877], ["Ni", "6h", 0.8337, 0.6674, 0.25], ["S", "4e", 0, 0, 0.1548], ["S", "4f", "1/3", "2/3", 0.6548]], "relaxed_in": "r²SCAN+rVV10", "starting_structure": "a calculated one from the Materials Project"}, "ground_state": {"method": "r²SCAN+rVV10", "program": "our DFT code", "energy_above_hull_meV_per_atom": 0, "magnetic_order": "none"}, "notes_on_the_results": {"notes": ["By Löwdin's projections, S1's p orbital along the axis of Vzz holds 1.57 electrons, and the two across it 1.53 each on average; S2's p orbital along the axis of Vzz holds 1.56 electrons, and the two across it 1.54 each on average. These counts move charge from anions to cations, so they compare only between sites with like neighbours, and to about 0.03 electron. In our tests an imbalance of under 0.2 electron followed the gradient poorly."]}, "run_times": {"this_property": ["Our DFT code, r²SCAN+rVV10 single point with electric field gradients (18 atoms, 147 k-points): 27 s on 4 vCPUs (AMD EPYC).", "Our DFT code, r²SCAN+rVV10 single point (18 atoms, 147 k-points): 36 s on 4 vCPUs (AMD EPYC).", "Together these used 4.2 vCPU-minutes."]}}